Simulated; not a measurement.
{"formula": "ScTaRu2", "space_group": "Pmma", "property": "orbital make-up of the electronic states", "method": {"name": "r²SCAN, with Löwdin's projections of the states", "program": "our DFT code", "known_error": "In our tests on 61 crystals, our DFT code and VASP agreed within 0.05 eV on a centre and 1 point on a share nine times in ten, but another choice of orbitals often changes a share by 10 to 60% of itself, and typically moves a centre by 0.1 eV, or by 0.3 for an early metal's d and 0.7 for a metal's p."}, "notes": ["Our DFT code projects the states on free atoms' orbitals, made orthogonal by Löwdin's method, and our own script averages over energy, so counts and shares are approximate.", "A shell's centre is the mean energy of the middle 80% of its filled states, over all its element's atoms, and its marks are the means around their 10% and 90% points. Its count includes its share of the bonds, so a formally empty shell has one too.", "Energies are from the Fermi level, and states are counted down to −12 eV, or −17 for Sc 3d and Ta 5d. A shell may have gaps between its marks, so its centre is a mean and needn't be a level. Weight in a distant band can pull a mark far out, and the centre too.", "Densities of states are of both spins, and are converged to about 5%, except beside narrow peaks and in dips. Those at the Fermi level are averaged over about 0.1 eV, so beside a steep edge they take in its tail.", "The rest of the states lies in shells that aren't named, such as most elements' outer s, or in no orbital, as between the atoms. Most metals' empty p shells aren't projected on, so their neighbours' counts and shares take in part of that weight.", "The d shell of Sc is wide enough to take in part of the neighbours' states, so its weight in the filled states and at the Fermi level can be too high.", "These states are calculated without spin–orbit coupling, which would split Ta 5d."], "values": {"filled_shells": {"Sc 3d": {"electrons_per_atom": 1.8, "centre_eV": -2.49, "lower_mark_eV": -4.3, "upper_mark_eV": -1.0}, "Ta 5d": {"electrons_per_atom": 3.7, "centre_eV": -3.55, "lower_mark_eV": -5.2, "upper_mark_eV": -1.3}, "Ru 4d": {"electrons_per_atom": 7.4, "centre_eV": -2.95, "lower_mark_eV": -4.7, "upper_mark_eV": -1.5}}, "states_at_the_fermi_level_per_eV_per_atom": 0.22, "mean_states_per_eV_per_atom_in_ranges_from_the_fermi_level": {"−1.5 to 0 eV": 0.49, "−0.3 to 0 eV": 0.21, "0 to 0.3 eV": 0.25, "0 to 1.5 eV": 0.9}, "shares_at_the_fermi_level_percent": {"Ru 4d": 33, "Ta 5d": 32, "Sc 3d": 15, "the rest": 20}, "states_at_the_fermi_level_per_eV_per_atom_of_its_element": {"Sc 3d": 0.13, "Ta 5d": 0.29, "Ru 4d": 0.15}}, "structure": {"cell": {"a": 4.513, "b": 3.165, "c": 8.968}, "sites": [["Sc", "2e", 0.25, 0, 0.1223], ["Ta", "2e", 0.25, 0, 0.6286], ["Ru", "2f", 0.25, 0.5, 0.384], ["Ru", "2f", 0.25, 0.5, 0.8629]], "relaxed_in": "r²SCAN", "starting_structure": "a calculated one from the Alexandria database"}, "ground_state": {"method": "r²SCAN", "program": "our DFT code", "energy_above_hull_meV_per_atom": 23, "magnetic_order": "none"}, "notes_on_the_results": {"notes": ["Within 1.5 eV of the Fermi level the density of states, per eV and atom and averaged over about 0.1 eV, is highest (1.33) at the upper end of that range. Within 1.5 eV of the Fermi level it is lowest (0.21) at −0.25 eV.", "The remaining notes are on the crystal's structure and ground state.", "The crystal lies 23 meV per atom above another structure of this formula, one from the Materials Project in space group Fm-3m."]}, "run_times": {"this_property": ["Our DFT code, r²SCAN single point with density of states (8 atoms, 352 k-points, 2,520-point k-mesh for the density of states): 34 s on 16 vCPUs (Intel Xeon)."]}}